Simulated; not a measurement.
{"formula": "Ti13Bi3", "space_group": "Amm2", "property": "electric field gradients and quadrupole couplings", "method": {"name": "r²SCAN", "program": "dft", "known_error": "In our tests on 74 crystals, none a known magnet or with a U, 83 quadrupole couplings lay typically 10% from the measured ones, but small ones can be far off, and in four salts with nearly degenerate d orbitals Fe's Mössbauer splittings were mostly 1.6 to 3 times too large."}, "notes": ["The gradients are for atoms at rest. Vzz is the tensor's principal value of largest size. A coupling is the size of eQVzz/h, for the isotope's tabulated quadrupole moment Q (Stone, IAEA, INDC(NDS)-0833, 2021, and for Bi arXiv:2503.19488). A site's number counts its element's sites in the structure's order. The gradients are calculated with harder PAW data than usual, which can change the gradients at elements other than Bi by about a tenth.", "Spin–orbit coupling is left out, which can move the gradients at and beside Bi. In our tests it moved some heavy elements' by next to nothing, and Bi's in Bi₂Se₃ by over half.", "The gradients are those of the magnetic state, whose order, uneven filling of the orbitals or slight distortion can give a site a gradient or an asymmetry that the structure's symmetry forbids. Where it makes a site's atoms differ, the largest is given. An NQR line leaves out the hyperfine field of that order, which would split it.", "The remaining notes are on the crystal's structure and ground state.", "r²SCAN can give a metal moments that are too large, or that the real one lacks, and can choose the wrong order."], "caution": "Some of these results are doubtful; see the notes after them.", "values": {"sites": {"Ti1": {"Vzz_1e21_V_per_m2": 4.23, "asymmetry": 0.91, "isotope": "49Ti", "quadrupole_coupling_size_MHz": 25.3, "highest_NQR_line_MHz": 4.93}, "Ti2": {"Vzz_1e21_V_per_m2": -1.65, "asymmetry": 0.73, "isotope": "49Ti", "quadrupole_coupling_size_MHz": 9.87, "highest_NQR_line_MHz": 1.99}, "Ti3": {"Vzz_1e21_V_per_m2": -4.38, "asymmetry": 0.37, "isotope": "49Ti", "quadrupole_coupling_size_MHz": 26.2, "highest_NQR_line_MHz": 5.53}, "Ti4": {"Vzz_1e21_V_per_m2": 2.21, "asymmetry": 0.24, "isotope": "49Ti", "quadrupole_coupling_size_MHz": 13.2, "highest_NQR_line_MHz": 2.81}, "Ti5": {"Vzz_1e21_V_per_m2": -4.18, "asymmetry": 0.0, "isotope": "49Ti", "quadrupole_coupling_size_MHz": 25.0, "highest_NQR_line_MHz": 5.36}, "Ti6": {"Vzz_1e21_V_per_m2": -4.8, "asymmetry": 0.85, "isotope": "49Ti", "quadrupole_coupling_size_MHz": 28.7, "highest_NQR_line_MHz": 5.66}, "Ti7": {"Vzz_1e21_V_per_m2": 5.66, "asymmetry": 0.61, "isotope": "49Ti", "quadrupole_coupling_size_MHz": 33.8, "highest_NQR_line_MHz": 6.96}, "Bi1": {"Vzz_1e21_V_per_m2": 12.7, "asymmetry": 0.97, "isotope": "209Bi", "quadrupole_coupling_size_MHz": 129, "highest_NQR_line_MHz": 19.8}, "Bi2": {"Vzz_1e21_V_per_m2": 12.8, "asymmetry": 0.78, "Vzz_axis": "at 42° to its shortest bond (to Ti)", "isotope": "209Bi", "quadrupole_coupling_size_MHz": 131, "highest_NQR_line_MHz": 20.7}}}, "structure": {"cell": {"a": 7.459, "b": 8.771, "c": 9.243}, "sites": [["Ti", "2a", 0, 0, 0], ["Ti", "2a", 0, 0, 0.4747], ["Ti", "2b", 0.5, 0, 0.4836], ["Ti", "4c", 0.2508, 0, 0.2584], ["Ti", "4d", 0, 0.2272, 0.2367], ["Ti", "4e", 0.5, 0.2422, 0.7431], ["Ti", "8f", 0.2468, 0.2486, 0.4845], ["Bi", "2b", 0.5, 0, 0.0263], ["Bi", "4c", 0.2337, 0, 0.7234]], "relaxed_in": "r²SCAN", "starting_structure": "a calculated one from the Alexandria database"}, "ground_state": {"method": "r²SCAN", "program": "dft", "energy_above_hull_meV_per_atom": 53, "magnetic_order": "ferrimagnetic"}, "notes_on_the_results": {"notes": ["By Löwdin's projections, Bi1's p orbital along the axis of Vzz holds 1.22 electrons, and the two across it 1.30 each on average; Bi2's p orbital along the axis of Vzz holds 1.28 electrons, and the two across it 1.29 each on average. These counts move charge from anions to cations, so they compare only between sites with like neighbours, and to about 0.03 electron. In our tests an imbalance of under 0.2 electron followed the gradient poorly.", "At Ti1, Ti2, Ti3, Ti4, Ti5, Ti6 and Ti7, a coarser mesh of k-points may change the gradient by up to a quarter, or by 0.04 × 10²¹ V/m² where it is small.", "Where the asymmetry is near 1, Vzz's sign and axis say little."]}, "run_times": {"this_property": ["r²SCAN single point with electric field gradients, 2 runs (16 atoms, spin-polarised, 800 eV cutoff): 4.2 min (288 k-points) and 9.4 min (600 k-points) on 16 vCPUs.", "r²SCAN single point (16 atoms, 288 k-points, spin-polarised): 79 s on 16 vCPUs (AMD EPYC).", "Together these used 4.0 vCPU-hours."]}}